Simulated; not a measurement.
{"formula": "Li3CaCuN2", "space_group": "Imma", "property": "band gap", "method": {"name": "HSE06, without phonons or spin–orbit coupling, but for the values that name the coupling", "program": "dft", "known_error": "In our tests on 80 compounds of Cu or Ag, HSE06 missed the measured gap by 0.35 eV on average, and was usually too narrow."}, "notes": ["HSE06's band edges were sought on its k-mesh, at points where the ground state's bands lie at or near their edges, and where its own levels pointed to a narrower gap. So a place that symmetry doesn't fix is usually taken from those bands, and is only rough.", "Coordinates of k are in the reciprocal axes of the conventional cell."], "structure": {"cell": {"a": 3.623, "b": 3.79, "c": 25.942}, "sites": [["Li", "4e", 0, 0.25, 0.0222], ["Li", "4e", 0, 0.25, 0.228], ["Li", "4e", 0, 0.25, 0.692], ["Ca", "4e", 0, 0.25, 0.1259], ["Cu", "4e", 0, 0.25, 0.5575], ["N", "4e", 0, 0.25, 0.3095], ["N", "4e", 0, 0.25, 0.9392]], "relaxed_in": "r²SCAN", "starting_structure": "a calculated one, made by putting other elements into a structure from the Materials Project or the Crystallography Open Database and relaxing it with the learned potential PET-OMat"}, "values": {"band_gap_eV": 1.13, "gap_type": "indirect", "valence_top_at": "zone-boundary point k = (0.5, 0, 0.5)", "conduction_bottom_at": "near k = (0.5, 0.48, 0.11)", "least_direct_gap_eV": 1.33, "least_direct_gap_at": "near k = (0.5, 0.48, 0.11)", "band_gap_with_spin_orbit_eV": 1.12}, "ground_state": {"method": "r²SCAN", "program": "dft", "energy_above_hull_meV_per_atom": 28, "band_gap_eV": 0.31, "magnetic_order": "none"}, "notes_on_the_results": {"notes": ["The gap with spin–orbit coupling is HSE06's, less the 0.01 eV that the coupling takes from the gap in r²SCAN on this structure."]}, "run_times": {"this_property": ["HSE06 single point with band energies (14 atoms, 128 k-points, bands at 5 k-points): 36 s on 16 vCPUs (Intel Xeon).", "r²SCAN+SOC single point with band energies (14 atoms, 96 k-points, with a search for the band edges over many further k-points): 14 s on 16 vCPUs (Intel Xeon).", "Together these used 13 vCPU-minutes.", "Of these, the runs added for a study of the band edges with spin–orbit coupling (methods run: r²SCAN+SOC) used 3.7 vCPU-minutes.", "A calculation may also rest on runs that weren't added for it."]}}